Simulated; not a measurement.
{"formula": "YSbS3", "space_group": "P2_1/m", "property": "Seebeck coefficient against doping and temperature", "of": {"carriers": "electrons"}, "method": {"name": "Boltzmann equation at a constant relaxation time, on HSE06's bands with spin–orbit coupling, as our own script fitted them to its levels and r²SCAN's", "program": "The DFT code and BoltzTraP2 26.3.1", "known_error": "In our tests on 16 doped crystals with gaps under 1 eV in r²SCAN, it missed 66 measured coefficients by 20 μV/K in the median, and nine in ten by under 70."}, "notes": ["BoltzTraP2 interpolated the bands from 404 k-points that symmetry leaves distinct, and misses further points near the edges by about 1 meV.", "Each mass is that of one parabolic band with as many electrons and the same conductivity or Seebeck coefficient.", "While one sign of carrier conducts, the coefficient depends on how the relaxation time changes with energy, and not on its length. The second set of values has scattering in proportion to the density of states, which in doped crystals missed measurements by more, nearly always falling short, and sometimes had the wrong sign.", "The highest power factor is sought among the dopings of 10¹⁷ to 10²¹ per cm³ that give the coefficient the carriers' own sign, and leave the Fermi level within 0.5 eV of the gap.", "Doping only moves the Fermi level in the static crystal's bands, which is crude at 10²¹ per cm³. Phonon drag and polarons are left out, and whether the crystal can be so doped or so heated isn't calculated.", "The remaining notes are on the crystal's structure and ground state.", "Without spin–orbit coupling, a narrow gap in r²SCAN+rVV10 of a compound of Sb, Te, Hg or Tl can be too wide as well as too narrow."], "caution": "Some of these results are doubtful; see the notes after them.", "structure": {"cell": {"a": 7.529, "b": 3.992, "c": 7.664, "beta": 94.54}, "sites": [["Y", "2e", 0.0853, 0.25, 0.241], ["Sb", "2e", 0.4096, 0.25, 0.8234], ["S", "2e", 0.1298, 0.25, 0.6258], ["S", "2e", 0.462, 0.25, 0.3345], ["S", "2e", 0.8115, 0.25, 0.9727]], "relaxed_in": "r²SCAN+rVV10", "starting_structure": "a calculated one from the Alexandria database"}, "values": {"net_doping_per_cm3": [1e+18, 1e+19, 1e+20, 1e+21], "seebeck_coefficient_microvolt_per_K": {"300 K": [-586, -388, -193, -29], "600 K": [-646, -448, -249, -56], "900 K": [-673, -476, -278, -76]}, "seebeck_coefficient_with_scattering_by_density_of_states_microvolt_per_K": {"300 K": [-566, -369, -183, -40], "600 K": [-645, -447, -252, -74], "900 K": [-681, -486, -288, -94]}, "seebeck_coefficient_by_axis_microvolt_per_K": {"best conducting": {"300 K": [-588, -390, -194, -31], "600 K": [-648, -449, -251, -59], "900 K": [-677, -479, -280, -79]}, "second": {"300 K": [-575, -377, -182, -11], "600 K": [-628, -429, -230, -19], "900 K": [-645, -450, -250, -30]}, "third": {"300 K": [-627, -430, -240, -13], "600 K": [-677, -478, -276, -23], "900 K": [-634, -484, -282, -46]}}, "conductivity_over_relaxation_time_1e18_per_ohm_m_s": {"300 K": [0.035, 0.35, 3.5, 33], "600 K": [0.035, 0.35, 3.5, 32], "900 K": [0.034, 0.34, 3.4, 31]}, "conductivity_over_relaxation_time_by_axis_1e18_per_ohm_m_s": {"best conducting": {"300 K": [0.092, 0.92, 9.2, 89], "600 K": [0.091, 0.91, 9.1, 87], "900 K": [0.09, 0.9, 9.0, 86]}, "second": {"300 K": [0.013, 0.13, 1.2, 8.3], "600 K": [0.011, 0.11, 1.1, 7.3], "900 K": [0.0097, 0.097, 0.95, 6.3]}, "third": {"300 K": [0.0011, 0.011, 0.12, 1.7], "600 K": [0.0014, 0.015, 0.15, 1.5], "900 K": [0.0016, 0.015, 0.16, 1.3]}}, "undoped_seebeck_coefficient_microvolt_per_K": {"900 K": -37}, "undoped_seebeck_coefficient_with_scattering_by_density_of_states_microvolt_per_K": {"900 K": 233}, "undoped_seebeck_coefficient_by_axis_microvolt_per_K": {"best conducting": {"900 K": -386}, "second": {"900 K": 782}, "third": {"900 K": 258}}, "undoped_conductivity_over_relaxation_time_1e18_per_ohm_m_s": {"900 K": 0.0021}, "undoped_conductivity_over_relaxation_time_by_axis_1e18_per_ohm_m_s": {"best conducting": {"900 K": 0.0041}, "second": {"900 K": 0.0015}, "third": {"900 K": 0.00078}}, "undoped_carriers_of_each_sign_per_cm3": {"900 K": 3.2e+16}, "fermi_level_above_the_conduction_band_bottom_eV": {"300 K": [-0.11, -0.05, 0.02, 0.21], "600 K": [-0.28, -0.16, -0.03, 0.21], "900 K": [-0.45, -0.27, -0.08, 0.22]}, "conductivity_mass_in_electron_masses": {"300 K": [0.8, 0.8, 0.8, 0.86], "600 K": [0.81, 0.81, 0.82, 0.88], "900 K": [0.83, 0.84, 0.84, 0.91]}, "seebeck_mass_in_electron_masses": {"300 K": [2.1, 2.0, 1.9, 0.98], "600 K": [1.6, 1.6, 1.6, 0.94], "900 K": [1.4, 1.4, 1.3, 0.87]}, "highest_power_factor_over_relaxation_time_1e10_W_per_m_K2_s": {"300 K": 13, "600 K": 25, "900 K": 33}, "doping_at_that_power_factor_per_cm3": {"300 K": 1e+20, "600 K": 2e+20, "900 K": 3e+20}, "seebeck_coefficient_at_that_power_factor_microvolt_per_K": {"300 K": -164, "600 K": -173, "900 K": -180}, "gap_of_these_bands_eV": 1.36}, "ground_state": {"method": "r²SCAN+rVV10", "program": "dft", "energy_above_hull_meV_per_atom": 32, "magnetic_order": "none"}, "notes_on_the_results": {"notes": ["The bands are r²SCAN's, corrected by a fit to HSE06's own levels at 51 k-points. Near the edges the fit misses a point that is left out of it by about 3 meV, on average.", "The bands have a gap of 1.36 eV, against a gap of 0.99 eV in r²SCAN with spin–orbit coupling.", "Within 0.3 eV of their bottom, the conduction bands have minima at the zone-boundary point k = (0, 0, 0.5) (one valley). Here k is in the reciprocal axes of the conventional cell. Valleys with a barrier of under 15 meV between them count as one.", "The undoped values hang on the gap, and the coefficient above all on the assumption that electrons and holes have the same relaxation time. At 900 K the two sets disagree even in its sign, so the bands alone don't settle it. At 900 K they hold only for a perfect crystal, since a real one's defects can outnumber so few carriers. At 300 and 600 K the gap is too wide for the sums to give them.", "The values without an axis are for grains of all orientations side by side. In so low a symmetry the axes are the conductivity's principal ones, which are found anew at each doping and temperature. It can conduct under 5% as well along the third as it does at best, so the coefficient there is of little use, and a few carriers of the other sign can set it.", "The remaining notes are on the crystal's structure and ground state.", "The crystal's relaxation moved far from the starting structure.", "The crystal's strongest bonds, judged by their lengths, formed layers before its relaxation, and now form a three-dimensional network."]}, "run_times": {"this_property": ["r²SCAN single point, 2 runs (10 atoms): 9 s (40 k-points) and 15 s (168 k-points) on 4 vCPUs (AMD EPYC).", "r²SCAN single point with band energies (10 atoms, 40 k-points, bands at 93 k-points): 6 s on 16 vCPUs (AMD EPYC).", "r²SCAN single point with band energies (10 atoms, 40 k-points, bands at 11 k-points): 7 s on 4 vCPUs (AMD EPYC).", "r²SCAN+SOC single point with band energies, 6 runs (10 atoms, 40 k-points): from 7 s (bands at 4 k-points) to 40 s (bands at 130 k-points) on 16 vCPUs (Intel Xeon), summing to 2.3 min.", "Gaussian-process model of a hybrid's correction to the bands, 3 runs: 1 s each on 4 vCPUs (AMD EPYC), summing to 3 s.", "HSE06+SOC single point with band energies, 2 runs (10 atoms, 18 k-points, light settings): 2.1 min (bands at 19 k-points) and 2.5 min (bands at 24 k-points) on 16 vCPUs (Intel Xeon).", "BoltzTraP2, band interpolation and Boltzmann transport (10 atoms, 6 bands, 404 irreducible k-points): 3 s on 4 vCPUs (AMD EPYC).", "BoltzTraP2, band interpolation and search for valleys (10 atoms, 6 bands, 404 irreducible k-points): 2 s on 4 vCPUs (AMD EPYC).", "Together these used 1.9 vCPU-hours."]}}